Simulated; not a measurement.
{"formula": "Sc3TiO6", "space_group": "P-1", "property": "surface energy and band edges", "of": {"face": "(3 0 1)", "termination": "Sc2O3, with Sc2Ti2O6 at 0.39 Å beneath it as cut"}, "method": {"name": "r²SCAN+U (U = 1.4 eV on Ti) on a slab", "program": "dft"}, "notes": ["The cut breaks 13.1 Sc–O (2.04 to 2.19 Å) and 3.3 Ti–O (1.99 to 2.02 Å) bonds per nm², for the two new faces together.", "In the slab, the orbitals that have a U started from the crystal's own filling. The free atoms were slightly shaken. The outer ions' other fillings weren't searched, and one may lie lower.", "The slab is bare and stoichiometric. A learned potential (PET-OMat) chose its cut and starting positions, from which r²SCAN+U relaxed it.", "The remaining notes are on the crystal's structure and ground state.", "The crystal's structure is within 0.1 Å of space group R-3.", "r²SCAN+U can choose the wrong magnetic order, or give one to a crystal that really has none.", "A U can give moments to a compound with one d electron that really has none, as it does the metal SrVO₃, and VO₂, whose ions really pair.", "With a U, an order of the d orbitals can distort a crystal far more than it really does."], "caution": "Some of these results are doubtful; see the notes after them.", "structure": {"cell": {"a": 6.137, "b": 6.177, "c": 6.183, "alpha": 92.14, "beta": 92.21, "gamma": 91.6}, "sites": [["Sc", "2i", 0.0604, 0.5714, 0.7546], ["Sc", "2i", 0.2471, 0.9408, 0.4324], ["Sc", "2i", 0.4313, 0.2492, 0.9384], ["Ti", "1a", 0, 0, 0], ["Ti", "1h", 0.5, 0.5, 0.5], ["O", "2i", 0.0347, 0.9004, 0.684], ["O", "2i", 0.0985, 0.3133, 0.9634], ["O", "2i", 0.1914, 0.5869, 0.4256], ["O", "2i", 0.3105, 0.9667, 0.0961], ["O", "2i", 0.4081, 0.5748, 0.8143], ["O", "2i", 0.4253, 0.1859, 0.5923]], "relaxed_in": "r²SCAN+U (U = 1.4 eV on Ti)", "starting_structure": "a calculated one from the Alexandria database", "slab": {"atoms": 120, "thickness_A": 11.5, "surface_cell": {"a": 6.18, "b": 19.76, "gamma": 88.5}}}, "values": {"surface_energy_J_per_m2": null, "ionisation_energy_eV": null, "electron_affinity_eV": null}, "ground_state": {"method": "r²SCAN+U", "program": "dft", "energy_above_hull_meV_per_atom": 4, "magnetic_order": "ferromagnetic", "kind_of_order_is_decided_in_this_method": false}, "notes_on_the_results": {"notes": ["The slab, or the cell that it's set against, may not have kept the crystal's state of spins and orbitals. So its figures are unreliable, and none is given as a value.", "The remaining notes are on the crystal's structure and ground state.", "The crystal's relaxation began in space group R-3 with 20 atoms in the primitive cell, and didn't keep that symmetry.", "The magnetic order is undecided, since the lowest states are too close to rank with confidence.", "The gap depends on the order: in r²SCAN+U and on the same k-points, another state, with opposed spins and no net moment, has a gap that is 0.16 eV wider."], "on_the_method": {"known_error": "None applies, since it gives no value."}}, "run_times": {"this_property": ["The learned potential PET-OMat, first guess at the structure, which DFT may not use (20 atoms): 12 s on 4 vCPUs (AMD EPYC).", "The learned potential PET-OMat, screening and relaxations of candidate slabs, 8 runs: from 8 s (at most 96 atoms) to 3.8 min (at most 200 atoms, 9 faces) on 16 vCPUs (Intel Xeon), summing to 13 min.", "r²SCAN+U relaxation in a fixed cell, 5 runs (spin-polarised): from 41 s (20 atoms, 60 k-points, 5 steps) to 20 min (120 atoms, 3 k-points, cell with vacuum, 25 steps) on 16 vCPUs (AMD EPYC), summing to 42 min.", "r²SCAN+U relaxation in a fixed cell (140 atoms, 4 k-points, spin-polarised, cell with vacuum, 16 steps): 21 min on 32 vCPUs (AMD EPYC).", "r²SCAN+U single point, 9 runs (spin-polarised): from 13 s (20 atoms, 60 k-points) to 19 min (200 atoms, 4 k-points, cell with vacuum) on 16 vCPUs, summing to 40 min.", "r²SCAN+U single point (200 atoms, 24 k-points, spin-polarised, cell with vacuum): 1.7 h on 32 vCPUs (Intel Xeon).", "r²SCAN+U single point with band energies (20 atoms, 36 k-points, bands at 1 k-point, spin-polarised): 11 s on 16 vCPUs (AMD EPYC).", "HSE06 single point with band energies (20 atoms, 36 k-points, bands at 2 k-points, spin-polarised): 95 s on 16 vCPUs (AMD EPYC).", "Together these used 92 vCPU-hours.", "These runs were for 4 cuts of its faces together."]}}